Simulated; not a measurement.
{"formula": "YAg8Al4", "space_group": "I4/mmm", "property": "orbital make-up of the electronic states", "method": {"name": "r²SCAN, with Löwdin's projections of the states", "program": "our DFT code", "known_error": "In our tests on 61 crystals, our DFT code and VASP agreed within 0.05 eV on a centre and 1 point on a share nine times in ten, but another choice of orbitals often changes a share by 10 to 60% of itself, and typically moves a centre by 0.1 eV, or by 0.3 for an early metal's d and 0.7 for a metal's p."}, "notes": ["Our DFT code projects the states on free atoms' orbitals, made orthogonal by Löwdin's method, and our own script averages over energy, so counts and shares are approximate.", "A shell's centre is the mean energy of the middle 80% of its filled states, over all its element's atoms, and its marks are the means around their 10% and 90% points. Its count includes its share of the bonds, so a formally empty shell has one too.", "Energies are from the Fermi level, and states are counted down to −12 eV, or −17 for Y 4d and Al 3p. A shell may have gaps between its marks, so its centre is a mean and needn't be a level. Weight in a distant band can pull a mark far out, and the centre too.", "Densities of states are of both spins, and are converged to about 5%, except beside narrow peaks and in dips. Those at the Fermi level are averaged over about 0.1 eV, so beside a steep edge they take in its tail.", "The rest of the states lies in shells that aren't named, such as most elements' outer s, or in no orbital, as between the atoms. Most metals' empty p shells aren't projected on, so their neighbours' counts and shares take in part of that weight.", "The d shell of Y is wide enough to take in part of the neighbours' states, so its weight in the filled states and at the Fermi level can be too high."], "structure": {"cell": {"a": 9.229, "c": 5.357}, "sites": [["Y", "2a", 0, 0, 0], ["Ag", "8i", 0.3432, 0, 0], ["Ag", "8j", 0.2828, 0.5, 0], ["Al", "8f", 0.25, 0.25, 0.25]], "relaxed_in": "r²SCAN", "starting_structure": "a calculated one from the Open Quantum Materials Database"}, "values": {"filled_shells": {"Y 4d": {"electrons_per_atom": 2.1, "centre_eV": -2.27, "lower_mark_eV": -6.4, "upper_mark_eV": -0.2}, "Ag 4d": {"electrons_per_atom": 9.8, "centre_eV": -5.38, "lower_mark_eV": -6.5, "upper_mark_eV": -4.1}, "Al 3p": {"electrons_per_atom": 2.7, "centre_eV": -3.53, "lower_mark_eV": -7.2, "upper_mark_eV": -0.6}}, "states_at_the_fermi_level_per_eV_per_atom": 0.31, "mean_states_per_eV_per_atom_in_ranges_from_the_fermi_level": {"−1.5 to 0 eV": 0.34, "−0.3 to 0 eV": 0.32, "0 to 0.3 eV": 0.31, "0 to 1.5 eV": 0.28}, "shares_at_the_fermi_level_percent": {"Al 3p": 32, "Y 4d": 24, "Ag 4d": 10, "the rest": 34}, "states_at_the_fermi_level_per_eV_per_atom_of_its_element": {"Y 4d": 1.0, "Ag 4d": 0.05, "Al 3p": 0.33}}, "ground_state": {"method": "r²SCAN", "program": "our DFT code", "energy_above_hull_meV_per_atom": 0, "magnetic_order": "none"}, "notes_on_the_results": {"notes": ["Within 1.5 eV of the Fermi level the density of states, per eV and atom and averaged over about 0.1 eV, is highest (0.43) at −0.60 eV. Within 1.5 eV of the Fermi level it is lowest (0.18) at +0.80 eV."]}, "run_times": {"this_property": ["Our DFT code, r²SCAN single point with density of states (13 atoms, 8×8×8 k-mesh, 14×14×14 k-mesh for the density of states): 37 s on 16 vCPUs (AMD EPYC)."]}}